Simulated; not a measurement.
{"material": "amorphous Dy₀.₆Ba₀.₄O₁.₃ on 4H-SiC", "family": "amorphous insulators on GaN and silicon carbide", "design": {"channel": "4H-SiC", "host": "Dy", "guest": "Ba", "share": 0.4, "nitrogen": 0}, "what": "one cell of amorphous Dy₀.₆Ba₀.₄O₁.₃", "formula": "Ba16Dy24O52", "method": "Quenched from the melt with the learned potential PET-MAD, which also gave the vibrations, and relaxed with its cell in r²SCAN (our DFT code). The gap with vibrations is from one snapshot, so its difference from the gap at rest is noisy. A gap is at Γ. It passes over one filled level for every 20 anions, and up to as many empty ones that are spread over fewer than ten atoms. The optical permittivity is from r²SCAN in VASP.", "check_against_measurements": {"summary": "Barriers for holes were compared with 18 photoemission values from three groups, mostly of simple oxides on GaN. A change of insulator within one group's values was 0.63 eV off, against 1.03 eV for predicting no change, but among the metal oxides alone it was hardly better than predicting no change. Barriers for electrons failed the same check (1.6 eV off, no better than no change), and oxynitrides, the interface's own dipole and the other properties are unchecked.", "properties": {"barrier for holes": {"bar": "missed, with an error in a change of 0.63 eV, where 0.5 was allowed and predicting no change gives 1.03", "least_change_taken_as_resolved": "0.65 eV"}}, "failed": {"barrier for electrons": "an error in a change of 1.63 eV, against a bar of 0.50 and 1.60 for predicting no change"}}, "known_limit": "Against 12 measured cases on GaN and SiC, ten of this method's conduction edges were within about 0.8 eV, as often high as low. MgO's was about 3 eV too low, and that of an oxide of Al and Ti 1.5 eV too high. So a change in the barrier for electrons between insulators was no better than predicting none. Where our DFT code holds a lanthanide's 4f shell in the core, it uses pslibrary's PAW files with an added f projector. That projector was set by agreement with VASP, so a repeat in VASP isn't wholly independent.", "caveats": ["The learned potential treated Dy as Y. DFT has Dy with its 4f shell in the core, so the edges leave out any 4f levels.", "By our own rule, a cell is partly crystallised if its cations' strongest Bragg peak is over half a perfect crystal's. Glassy ones have 0.15 to 0.4 of it, and some lie between.", "The hybrid's gaps of these glasses can miss those of real films by about 2 eV either way. Silica's is 9.9 eV against a measured 8.9 (Afanas'ev and Stesmans, 2000), and MgO's barriers on GaN are 2.3 eV for holes and 0.1 for electrons, against a measured 1.2 and 2.8 (Supardan and colleagues, 2019)."], "quench_ps": 13.8, "partly_crystallised": false, "density_g_cm3": 6.682, "optical_permittivity_zz": 3.604, "gap_ev": {"r2scan": 3.096, "hse06": 4.028, "dielectric_dependent_pbe0": 4.989, "dielectric_dependent_pbe0_with_vibrations": 4.666}, "cations": {"Ba": {"anions_around": 5.5, "median_bond_angstrom": 2.699}, "Dy": {"anions_around": 5.667, "median_bond_angstrom": 2.259}}, "largest_force_left_ev_angstrom": 0.022, "structure_from_learned_potential": {"lattice_angstrom": [[12.052, 0.0, 0.0], [0.0, 12.052, 0.0], [0.0, 0.0, 12.052]], "sites_fractional": [["Dy", 0.7575, 0.472, 0.8428], ["Ba", 0.9254, 0.0222, 0.5177], ["Dy", 0.9246, 0.9544, 0.9653], ["O", 0.0641, 0.3989, 0.3502], ["Dy", 0.7103, 0.242, 0.3363], ["Dy", 0.9582, 0.3213, 0.5019], ["O", 0.4111, 0.2233, 0.0065], ["O", 0.8281, 0.7991, 0.9497], ["Ba", 0.6095, 0.9538, 0.4421], ["Dy", 0.2195, 0.43, 0.9233], ["Dy", 0.4444, 0.17, 0.1717], ["Dy", 0.1527, 0.754, 0.5386], ["O", 0.7832, 0.3566, 0.4586], ["O", 0.6818, 0.4299, 0.6872], ["Dy", 0.66, 0.7464, 0.8915], ["Dy", 0.3676, 0.924, 0.2633], ["O", 0.9878, 0.7633, 0.4286], ["Ba", 0.9434, 0.1035, 0.2144], ["O", 0.552, 0.0353, 0.8841], ["O", 0.4616, 0.7862, 0.8442], ["O", 0.7628, 0.0626, 0.3412], ["O", 0.2997, 0.5643, 0.0068], ["Ba", 0.9847, 0.6688, 0.0009], ["Dy", 0.2206, 0.183, 0.0193], ["O", 0.2727, 0.0945, 0.1778], ["Dy", 0.083, 0.7893, 0.283], ["Ba", 0.4801, 0.489, 0.7244], ["O", 0.5506, 0.292, 0.2504], ["O", 0.8716, 0.2001, 0.6131], ["Dy", 0.0348, 0.5186, 0.7144], ["O", 0.2167, 0.8865, 0.3661], ["Ba", 0.2576, 0.7041, 0.8366], ["Ba", 0.2327, 0.5076, 0.2231], ["O", 0.1103, 0.9226, 0.5963], ["Ba", 0.4738, 0.6338, 0.1077], ["O", 0.0308, 0.6225, 0.2086], ["O", 0.5097, 0.0082, 0.1537], ["Ba", 0.7361, 0.5657, 0.5437], ["O", 0.8677, 0.5938, 0.773], ["O", 0.2567, 0.4798, 0.7476], ["O", 0.3911, 0.0152, 0.6748], ["O", 0.5872, 0.8009, 0.0435], ["Dy", 0.7034, 0.0379, 0.7813], ["Dy", 0.2752, 0.9747, 0.5277], ["O", 0.5792, 0.2594, 0.4791], ["O", 0.7998, 0.0473, 0.0485], ["O", 0.6197, 0.0794, 0.6249], ["O", 0.6796, 0.8548, 0.7459], ["O", 0.4067, 0.0468, 0.4101], ["Dy", 0.4822, 0.4046, 0.4012], ["O", 0.431, 0.2724, 0.7075], ["Dy", 0.0202, 0.5668, 0.3911], ["Ba", 0.2, 0.2175, 0.3632], ["O", 0.4235, 0.5482, 0.3015], ["O", 0.166, 0.3396, 0.0826], ["O", 0.8413, 0.3702, 0.9613], ["O", 0.7264, 0.2184, 0.8064], ["O", 0.1831, 0.6408, 0.3965], ["O", 0.8195, 0.2693, 0.197], ["Ba", 0.9414, 0.2326, 0.8162], ["Dy", 0.4412, 0.6879, 0.4466], ["O", 0.022, 0.8904, 0.144], ["O", 0.4879, 0.8063, 0.3174], ["Dy", 0.457, 0.9174, 0.989], ["Ba", 0.148, 0.0319, 0.7706], ["Ba", 0.9614, 0.4029, 0.1286], ["Ba", 0.6937, 0.2316, 0.0241], ["O", 0.0639, 0.3425, 0.6586], ["Ba", 0.9117, 0.7957, 0.7232], ["O", 0.3445, 0.3267, 0.4824], ["O", 0.3213, 0.8383, 0.1026], ["O", 0.2377, 0.1473, 0.5733], ["Dy", 0.702, 0.2612, 0.6213], ["O", 0.9499, 0.5134, 0.545], ["O", 0.5199, 0.5347, 0.5186], ["Dy", 0.244, 0.314, 0.66], ["O", 0.3008, 0.0158, 0.9294], ["O", 0.5695, 0.772, 0.5445], ["O", 0.0092, 0.1649, 0.4097], ["Dy", 0.4147, 0.1448, 0.8354], ["O", 0.6231, 0.5697, 0.9038], ["Ba", 0.7044, 0.9083, 0.169], ["O", 0.0917, 0.8425, 0.9115], ["O", 0.3342, 0.7911, 0.5771], ["Dy", 0.4965, 0.8617, 0.6852], ["O", 0.0974, 0.6832, 0.6896], ["O", 0.8971, 0.0065, 0.794], ["Dy", 0.1757, 0.9292, 0.0444], ["O", 0.2288, 0.2403, 0.8397], ["O", 0.0625, 0.501, 0.8981], ["Dy", 0.4446, 0.169, 0.5557], ["O", 0.0694, 0.0809, 0.9927]]}, "structure_after_r2scan": {"lattice_angstrom": [[11.856, 0.337, -0.055], [0.337, 12.251, -0.337], [-0.055, -0.337, 11.875]], "sites_fractional": [["Dy", 0.7685, 0.4813, 0.8533], ["Ba", 0.9319, 0.0363, 0.5121], ["Dy", 0.9315, 0.9567, 0.9465], ["O", 0.0564, 0.4096, 0.3528], ["Dy", 0.7071, 0.2378, 0.341], ["Dy", 0.9488, 0.3351, 0.4991], ["O", 0.4069, 0.2149, 0.0133], ["O", 0.8299, 0.8142, 0.9622], ["Ba", 0.6258, 0.9358, 0.4314], ["Dy", 0.2043, 0.4283, 0.9263], ["Dy", 0.4401, 0.1578, 0.1766], ["Dy", 0.1628, 0.7558, 0.5487], ["O", 0.7697, 0.366, 0.4597], ["O", 0.6839, 0.4273, 0.7039], ["Dy", 0.6792, 0.7396, 0.8823], ["Dy", 0.3798, 0.9128, 0.257], ["O", 0.9857, 0.7739, 0.4454], ["Ba", 0.9437, 0.1106, 0.2028], ["O", 0.5525, 0.0253, 0.8795], ["O", 0.4697, 0.7795, 0.8325], ["O", 0.7679, 0.0607, 0.3375], ["O", 0.2877, 0.5615, 0.0109], ["Ba", 0.9936, 0.6844, 0.0034], ["Dy", 0.216, 0.1849, 0.0184], ["O", 0.2652, 0.0926, 0.1754], ["Dy", 0.079, 0.7932, 0.2927], ["Ba", 0.4746, 0.4791, 0.74], ["O", 0.5419, 0.2797, 0.2582], ["O", 0.8738, 0.2145, 0.6119], ["Dy", 0.0407, 0.5248, 0.7157], ["O", 0.2256, 0.8833, 0.3537], ["Ba", 0.2666, 0.7039, 0.8511], ["Ba", 0.2376, 0.5092, 0.2224], ["O", 0.1197, 0.9269, 0.5871], ["Ba", 0.486, 0.6397, 0.1095], ["O", 0.0183, 0.6329, 0.2172], ["O", 0.5117, 0.998, 0.1516], ["Ba", 0.7196, 0.5638, 0.5568], ["O", 0.8432, 0.6226, 0.7882], ["O", 0.2398, 0.4771, 0.7531], ["O", 0.396, 0.0127, 0.672], ["O", 0.5969, 0.7954, 0.037], ["Dy", 0.7055, 0.0325, 0.7791], ["Dy", 0.2816, 0.9733, 0.5187], ["O", 0.5767, 0.2574, 0.4872], ["O", 0.8004, 0.0581, 0.0273], ["O", 0.6281, 0.0718, 0.6158], ["O", 0.6863, 0.8493, 0.74], ["O", 0.4203, 0.0334, 0.4059], ["Dy", 0.4767, 0.3986, 0.413], ["O", 0.4306, 0.2646, 0.7142], ["Dy", 0.017, 0.579, 0.3983], ["Ba", 0.1946, 0.2258, 0.3606], ["O", 0.4314, 0.5402, 0.3053], ["O", 0.1575, 0.3444, 0.0848], ["O", 0.8366, 0.3641, 0.9658], ["O", 0.7216, 0.2075, 0.8069], ["O", 0.184, 0.644, 0.3987], ["O", 0.8094, 0.2743, 0.2003], ["Ba", 0.9412, 0.2346, 0.8197], ["Dy", 0.4441, 0.6806, 0.4429], ["O", 0.0262, 0.8937, 0.1519], ["O", 0.4916, 0.785, 0.3056], ["Dy", 0.4628, 0.9108, 0.9806], ["Ba", 0.1508, 0.0217, 0.772], ["Ba", 0.947, 0.4108, 0.141], ["Ba", 0.6827, 0.2416, 0.0233], ["O", 0.06, 0.3519, 0.6532], ["Ba", 0.8981, 0.79, 0.6808], ["O", 0.3392, 0.3248, 0.4886], ["O", 0.3311, 0.834, 0.0878], ["O", 0.2405, 0.1452, 0.5648], ["Dy", 0.6988, 0.2591, 0.6314], ["O", 0.9414, 0.5318, 0.5522], ["O", 0.5031, 0.5322, 0.5369], ["Dy", 0.241, 0.3079, 0.66], ["O", 0.3019, 0.016, 0.9292], ["O", 0.5831, 0.759, 0.5332], ["O", 0.0039, 0.1794, 0.403], ["Dy", 0.4127, 0.1364, 0.8353], ["O", 0.6258, 0.5708, 0.9186], ["Ba", 0.7241, 0.9149, 0.1453], ["O", 0.1026, 0.8496, 0.9173], ["O", 0.3429, 0.7938, 0.5719], ["Dy", 0.5034, 0.8558, 0.6793], ["O", 0.1037, 0.6864, 0.695], ["O", 0.9014, 0.9969, 0.7738], ["Dy", 0.1797, 0.9394, 0.0578], ["O", 0.2211, 0.2396, 0.8399], ["O", 0.0387, 0.4963, 0.8986], ["Dy", 0.4501, 0.16, 0.5546], ["O", 0.0657, 0.0846, 0.9934]]}, "run_times": ["r²SCAN and HSE06 on the channel's crystal in our DFT code (8 atoms): 8 s on 16 vCPUs (Intel Xeon).", "melt, quench and vibrations of the glass with PET-MAD, 6 runs (92 atoms): 1,595 to 1,650 s each on 4 vCPUs (AMD EPYC).", "r²SCAN relaxation of the glass in our DFT code, 6 runs (92 atoms): 220 to 432 s each on 16 vCPUs (Intel Xeon).", "levels of the glass in our DFT code, once with HSE06 and twice with dielectric-dependent PBE0, 6 runs (92 atoms): 389 to 775 s each on 16 vCPUs (Intel Xeon).", "melt and quench of the insulator on the channel with PET-MAD, 10 runs (272 atoms): 1,109 to 1,597 s each on 16 vCPUs (AMD EPYC).", "r²SCAN relaxation of the stack in our DFT code, 10 runs (368 atoms): 346 to 741 s each on 16 vCPUs (Intel Xeon)."]}